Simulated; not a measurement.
{"formula": "V5W2Al", "space_group": "I4/mmm", "property": "Bader charges", "method": {"name": "r²SCAN, with Bader's analysis of the density", "program": "our DFT code", "known_error": "In our tests on over 100 crystals, our DFT code's and VASP's mean charges of an element differed by 0.01 e in the median, and by about 0.3 e at most, in perchlorates, where our DFT code's match a calculation with all the electrons."}, "notes": ["Sites are numbered by element in the order of the structure's list, and are given only where an element's atoms differ by 0.05 e or more.", "A Bader charge is not an oxidation state: in a salt it's usually smaller, and in an alloy it also counts how the atoms share the space.", "Our own script averages the atoms' charges, and gives any maximum of the density on a bond between two like atoms of a non-metal or metalloid to those atoms.", "Electrons between the atoms, as in an electride, count as an atom's unless the density has a maximum there.", "The values leave out spin–orbit coupling."], "values": {"mean_charges_e": {"V": 0.48, "W": -1.23, "Al": 0.04}, "charges_of_unlike_sites_e": {"V1": 0.4, "V2": 0.51}, "mean_basin_volumes_Å3": {"V": 11.6, "W": 20.6, "Al": 13.1}}, "structure": {"cell": {"a": 6.07, "c": 6.108}, "sites": [["V", "2a", 0, 0, 0], ["V", "8f", 0.25, 0.25, 0.25], ["W", "4c", 0, 0.5, 0], ["Al", "2b", 0, 0, 0.5]], "relaxed_in": "r²SCAN", "starting_structure": "a calculated one from the Alexandria database"}, "ground_state": {"method": "r²SCAN", "program": "our DFT code", "energy_above_hull_meV_per_atom": 42, "magnetic_order": "none"}, "run_times": {"this_property": ["Our DFT code, r²SCAN single point with Bader charges (8 atoms, 768 k-points): 46 s on 4 vCPUs (AMD EPYC)."]}}